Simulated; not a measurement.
{"formula": "ZnScInS3", "space_group": "Cmcm", "property": "orbital make-up of the electronic states", "method": {"name": "r²SCAN, with Löwdin's projections of the states", "program": "our DFT code", "known_error": "In our tests on 61 crystals, our DFT code and VASP agreed within 0.05 eV on a centre and 1 point on a share nine times in ten, but another choice of orbitals often changes a share by 10 to 60% of itself, and typically moves a centre by 0.1 eV, or by 0.3 for an early metal's d and 0.7 for a metal's p."}, "notes": ["Our DFT code projects the states on free atoms' orbitals, made orthogonal by Löwdin's method, and our own script averages over energy, so counts and shares are approximate.", "A shell's centre is the mean energy of the middle 80% of its filled states, over all its element's atoms, and its marks are the means around their 10% and 90% points. Its count includes its share of the bonds, so a formally empty shell has one too.", "In our tests against measurement (in arXiv:1505.05245 and arXiv:2007.11150), r²SCAN put the d states of Zn and Cd 1.6 to 3.2 eV too high.", "Energies are from the valence-band top, and states are counted down to −17 eV. A shell may have gaps between its marks, so its centre is a mean and needn't be a level. Weight in a distant band can pull a mark far out, and the centre too.", "The shares of the highest filled and the lowest empty state are means over any states that are degenerate with them. Those within 0.3 eV can differ, since a flatter band nearby can outweigh that state.", "The rest of the states lies in shells that aren't named, such as most elements' outer s, or in no orbital, as between the atoms. Most metals' empty p shells aren't projected on, so their neighbours' counts and shares take in part of that weight.", "The d shell of Sc is wide enough to take in part of the neighbours' states, so its weight in the filled states can be too high.", "These states are calculated without spin–orbit coupling, which would split In 5p.", "The remaining notes are on the crystal's structure and ground state.", "The gap in r²SCAN is typically 20 to 30% too narrow, by our tests."], "structure": {"cell": {"a": 3.784, "b": 14.075, "c": 10.049}, "sites": [["Zn", "4c", 0, 0.4581, 0.25], ["Sc", "4a", 0, 0, 0], ["In", "4c", 0, 0.7406, 0.25], ["S", "4c", 0, 0.0595, 0.25], ["S", "8f", 0, 0.3784, 0.0521]], "relaxed_in": "r²SCAN", "starting_structure": "a calculated one from the Open Quantum Materials Database"}, "values": {"filled_shells": {"Zn 3d": {"electrons_per_atom": 10.0, "centre_eV": -7.17, "lower_mark_eV": -7.3, "upper_mark_eV": -6.5}, "Sc 3d": {"electrons_per_atom": 1.6, "centre_eV": null, "lower_mark_eV": null, "upper_mark_eV": -1.5}, "In 5s": {"electrons_per_atom": 1.9, "centre_eV": -3.03, "lower_mark_eV": -5.6, "upper_mark_eV": -0.9}, "In 5p": {"electrons_per_atom": 0.9, "centre_eV": null, "lower_mark_eV": null, "upper_mark_eV": -2.1}, "S 3p": {"electrons_per_atom": 4.9, "centre_eV": -2.93, "lower_mark_eV": -5.4, "upper_mark_eV": -1.3}}, "shares_within_0.3_eV_of_the_valence_band_top_percent": {"S 3p": 67, "In 5s": 27, "Sc 3d": 2, "Zn 3d": 1, "In 5p": 1, "the rest": 3}, "shares_within_0.3_eV_of_the_conduction_band_bottom_percent": {"Sc 3d": 70, "In 5p": 16, "S 3p": 6, "the rest": 8}, "shares_of_the_highest_filled_state_percent": {"S 3p": 67, "In 5s": 29, "Zn 3d": 1, "the rest": 3}, "shares_of_the_lowest_empty_state_percent": {"Sc 3d": 48, "In 5p": 37, "S 3p": 6, "the rest": 10}}, "ground_state": {"method": "r²SCAN", "program": "our DFT code", "energy_above_hull_meV_per_atom": 94, "magnetic_order": "none"}, "notes_on_the_results": {"notes": ["Part of Sc 3d lies far down, among the s bands, which pull its lower mark down to −10.0 eV, and can pull its centre too, which comes out at −3.40 eV, so neither is given as a value.", "Part of In 5p lies far down, among the s bands, which pull its lower mark down to −13.1 eV, and can pull its centre too, which comes out at −5.32 eV, so neither is given as a value."]}, "run_times": {"this_property": ["Our DFT code, r²SCAN single point with density of states (12 atoms, 147 k-points, 1,350-point k-mesh for the density of states): 30 s on 16 vCPUs (AMD EPYC)."]}}